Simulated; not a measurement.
{"formula": "Ba2Nb15O32", "space_group": "R-3", "property": "surface energy and work function", "of": {"face": "(1 0 -1 1)", "terminations": ["half a plane of O, with O (out of NbO3) at 0.21 Å, Nb at 0.65 Å, O (out of NbO2) at 1.04 Å, 2 O (out of 3 O) at 1.29 Å and Nb at 1.54 Å beneath it as cut", "O (out of 3 O), with NbO (out of NbO2) at 0.34 Å, NbO2 (out of NbO3) at 1.12 Å, half a plane of O at 1.28 Å and Nb at 1.58 Å beneath it as cut"]}, "method": {"name": "r²SCAN on a slab", "program": "dft", "known_error": "In our r²SCAN tests on four faces of Fe and Ni, work functions were 0.25 to 1.0 eV too low, and Fe's mean surface energy matched measurement; other magnets' are untested."}, "notes": ["The slab was started in the crystal's magnetic order, and no other was tried at the face.", "The surface stress is rough: in our test on one face of a metal, it went from 0.8 to 1.9 N/m with the mesh and the thickness.", "The cut isn't flat, but goes round some atoms.", "The cut breaks 11.7 Nb–O (1.93 to 2.20 Å) and 4.2 Ba–O (2.94 to 3.13 Å) bonds per nm², for the two new faces together.", "The slab's two sides differ, so its energy and stress are their means, and any pair of numbers is in the order of the terminations.", "The slab is bare and stoichiometric. A learned potential (PET-OMat) chose its cut and starting positions, from which r²SCAN relaxed it, with its middle held. A reconstruction may have been missed, and no other thickness was tried.", "The remaining notes are on the crystal's structure and ground state.", "Without a U, r²SCAN can turn an insulating oxide or halide with moments into a metal.", "r²SCAN can give a metal moments that are too large, or that the real one lacks, and can choose the wrong order."], "caution": "Some of these results are doubtful; see the notes after them.", "values": {"mean_surface_energy_J_per_m2": 1.3, "work_function_eV": null, "mean_tensile_surface_stress_averaged_over_directions_N_per_m": 0.1, "outer_atoms_move_out_from_slab_middle_A": [{"O": 0.21}, {"O": 0.16}]}, "structure": {"cell": {"a": 7.805, "c": 35.598}, "sites": [["Ba", "6c", 0, 0, 0.3617], ["Nb", "3a", 0, 0, 0], ["Nb", "6c", 0, 0, 0.1393], ["Nb", "18f", 0.0234, 0.2167, 0.533], ["Nb", "18f", 0.0685, 0.4786, 0.4004], ["O", "6c", 0, 0, 0.238], ["O", "18f", 0.014, 0.2175, 0.0321], ["O", "18f", 0.0311, 0.2329, 0.4316], ["O", "18f", 0.0577, 0.2343, 0.2934], ["O", "18f", 0.0622, 0.2353, 0.8959], ["O", "18f", 0.0703, 0.2396, 0.1668]], "relaxed_in": "r²SCAN", "starting_structure": "a calculated one from the Materials Project", "slab": {"atoms": 98, "thickness_A": 13.3, "surface_cell": {"a": 7.8, "b": 12.69, "gamma": 107.9}}}, "ground_state": {"method": "r²SCAN", "program": "dft", "energy_above_hull_meV_per_atom": 0, "magnetic_order": "ferromagnetic"}, "notes_on_the_results": {"notes": ["The crystal has next to no gap, but the slab has one of 0.31 eV, and its Fermi level is taken at the middle of that. So its levels are unreliable, and aren't given as values.", "Relaxing moves O atoms by up to 1.0 Å, so the values are of a face that has rearranged, and may no longer end as it was cut.", "The final run leaves forces of up to 0.23 eV/Å, so the slab isn't fully relaxed.", "Another cut of this face gives 1.35 J/m², as the mean of its two sides.", "The remaining notes are on the crystal's structure and ground state.", "The ground state's Fermi level lies less than 0.1 eV above a gap of about 1.1 eV, with 1 electron between them for every 49 atoms."]}, "run_times": {"this_property": ["The learned potential PET-OMat, first guess at the structure, which DFT may not use (49 atoms): 11 s on 4 vCPUs (AMD EPYC).", "The learned potential PET-OMat, screening and relaxations of candidate slabs, 5 runs: from 9 s (at most 96 atoms) to 7.9 min (at most 168 atoms, 9 faces) on 16 vCPUs, summing to 12 min.", "r²SCAN relaxation in a fixed cell, 4 runs (spin-polarised, cell with vacuum): from 5.8 min (49 atoms, 25 k-points, 7 steps) to 3.5 h (98 atoms, 15 k-points, 13 steps) on 16 vCPUs (AMD EPYC), summing to 9.0 h.", "r²SCAN single point, 6 runs (spin-polarised): from 5.2 min (49 atoms, 294 k-points) to 35 min (98 atoms, 35 k-points, cell with vacuum) on 32 vCPUs (AMD EPYC), summing to 1.7 h.", "r²SCAN single point (49 atoms, 49 k-points, spin-polarised, cell with vacuum): 3.3 min on 16 vCPUs (Intel Xeon).", "r²SCAN single point with band energies (49 atoms, 49 k-points, bands at 8 k-points, spin-polarised, cell with vacuum): 3.8 min on 16 vCPUs (AMD EPYC).", "r²SCAN single point with band energies (98 atoms, 35 k-points, bands at 17 k-points, spin-polarised, cell with vacuum): 47 min on 32 vCPUs (AMD EPYC).", "Together these used 230 vCPU-hours.", "These runs were for 4 cuts of its faces together."]}}